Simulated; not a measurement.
{"material": "amorphous Si₀.₉Mg₀.₁O₁.₉ on monolayer MoS₂", "family": "amorphous insulators on monolayer channels", "design": {"channel": "MoS2", "host": "Si", "guest": "Mg", "share": 0.1, "nitrogen": 0}, "what": "one periodic stack of amorphous Si₀.₉Mg₀.₁O₁.₉ and monolayer MoS₂, with two interfaces", "formula": "Mg4Mo12H8O88S24Si40", "method": "A stack is periodic, with one perfect trigonal prismatic sheet of 12 formula units between the two faces of a film of the insulator. The film was melted and quenched alone by the learned potential PET-MAD, with every mass set to 25 u, and four hydrogens on each face, which extra anions balance (two H₂O in an oxide). Restraints kept it within 21 Å, the anions apart, and each hydrogen on an anion near its face. That potential, with D3's dispersion, laid the sheet on the film and set the stack's height. Then r²SCAN+rVV10 relaxed its atoms for up to about eight steps at Γ, and r²SCAN at one other k-point lined up the sheet and the film's middle by the potentials at their atoms. The insulator's edges are medians over 6 cells of the glass alone, which PET-MAD quenched and r²SCAN relaxed. They are from PBE0 with 1/ε∞ of exact exchange, in one snapshot of PET-MAD's zero-point and 300 K vibrations. The sheet is cut from the 2H crystal, as r²SCAN+rVV10 relaxes that. Its edges are the free sheet's in HSE06, each moved as spin–orbit coupling moves r²SCAN's. The code is our DFT code, but for the crystal, the spin–orbit shifts and the glass's ε∞, which are VASP's.", "check_against_measurements": {"summary": "This method failed its check, against 20 barriers for holes by photoemission on MoS₂ and WS₂ of one or more layers. A change of insulator was 1.31 eV off (root mean square), where 0.5 was allowed and predicting no change gives 1.28. The values were 1.0 eV off, and the worst, one each of TiO₂ and ZnO, 2.5 eV. Three changes of channel on silica were 0.95 eV off, against 0.57. Six conduction edges by internal photoemission were from 0.4 eV too low to 1.4 eV too high. These figures are from before hydrogen was tethered to the anions in the melt. The channel's gap, which the barrier for electrons subtracts, is unchecked, as are the density, the permittivity and the bonds.", "properties": {}}, "caveats": ["The barriers rest on the dipoles of the film's faces, which the potential and the assumed amount of hydrogen set, and the standard errors leave that out. The potential feels no long-range field, and nothing keeps a film unpolarised. So a stack's barriers are for the film's middle, between faces whose own can differ by 2 eV. An insulator that is grown on a sheet may meet it quite differently, and its screening of the sheet's gap isn't included.", "A stack has a gap if r²SCAN gives it over 0.3 eV at its one k-point. The others are averaged in, and the mean is unsound if they are the majority.", "By our own rule, a cell is partly crystallised if its cations' strongest Bragg peak is over half a perfect crystal's. Glassy ones have 0.15 to 0.4 of it, and some lie between.", "The hybrid's gaps of these glasses can miss those of real films by about 2 eV either way. Silica's is 9.9 eV against a measured 8.9 (Afanas'ev and Stesmans, 2000).", "The quick quench leaves defects in some films, such as molecules of water, or silicon with under four anions."], "against_photoemission": "This very pair wasn't compared. In the check's SiO₂ on monolayer MoS₂, the insulator's conduction edge over the channel's valence edge is 1.41 eV above one group's measured value. In the check's SiO₂ on multilayer MoS₂, the insulator's conduction edge over the channel's valence edge is 0.97 eV above one group's measured value. This design may miss by another amount.", "this_stack": {"electron_barrier_ev": 2.799, "hole_barrier_ev": 3.973, "r2scan_gap_at_one_k_point_ev": 2.13}, "mean_of_all_stacks": {"electron_barrier_ev": 2.899, "hole_barrier_ev": 3.879, "percent_with_a_gap": 100.0}, "partly_crystallised": false, "strongest_bragg_peak_of_the_cations": 0.215, "closest_pair_across_without_hydrogen": {"atoms": "S–O", "angstrom": 3.01}, "hydrogens_on_no_anion": 0, "oxygens_with_two_or_more_hydrogens": 1, "silicons_with_under_four_anions": 0, "quench_ps": 14.1, "structure_from_learned_potential": {"lattice_angstrom": [[11.0, 0.0, 0.0], [-5.5, 9.526, 0.0], [0.0, 0.0, 26.561]], "sites_fractional": [["Mo", 0.1548, 0.6837, 0.0682], ["S", 0.8218, 0.3495, 0.01], ["S", 0.8195, 0.3489, 0.1271], ["Mo", 0.3215, 0.0174, 0.068], ["S", 0.9878, 0.6833, 0.01], ["S", 0.988, 0.6827, 0.127], ["Mo", 0.1542, 0.1828, 0.0689], ["S", 0.8217, 0.8506, 0.0106], ["S", 0.8215, 0.8495, 0.1276], ["Mo", 0.3219, 0.5164, 0.0686], ["S", 0.9869, 0.1834, 0.0114], ["S", 0.9881, 0.1839, 0.1279], ["Mo", 0.4881, 0.8506, 0.0688], ["S", 0.1547, 0.5163, 0.0103], ["S", 0.1567, 0.5181, 0.1267], ["Mo", 0.4879, 0.3486, 0.0685], ["S", 0.154, 0.0166, 0.0101], ["S", 0.1554, 0.0169, 0.1272], ["Mo", 0.6549, 0.6831, 0.0688], ["S", 0.3214, 0.3491, 0.0103], ["S", 0.3216, 0.3498, 0.1272], ["Mo", 0.8211, 0.0166, 0.0694], ["S", 0.4879, 0.6835, 0.0107], ["S", 0.4882, 0.6834, 0.1273], ["Mo", 0.6543, 0.183, 0.0683], ["S", 0.322, 0.8503, 0.0097], ["S", 0.32, 0.8517, 0.1261], ["Mo", 0.8213, 0.5155, 0.0685], ["S", 0.4884, 0.1832, 0.0096], ["S", 0.4879, 0.1828, 0.1267], ["Mo", 0.9884, 0.8499, 0.0688], ["S", 0.6549, 0.5164, 0.0101], ["S", 0.6544, 0.5157, 0.1269], ["Mo", 0.9875, 0.3499, 0.0692], ["S", 0.6555, 0.0164, 0.0103], ["S", 0.6542, 0.0177, 0.1275], ["O", 0.1771, 0.2582, 0.4387], ["Mg", 0.3516, 0.8462, 0.7966], ["Si", 0.9726, 0.4726, 0.2865], ["O", 0.9708, 0.7112, 0.5824], ["Si", 0.5695, 0.0028, 0.4484], ["Si", 0.3733, 0.579, 0.3508], ["Si", 0.8425, 0.1321, 0.5108], ["Si", 0.6921, 0.688, 0.8571], ["Si", 0.1125, 0.9444, 0.2876], ["Si", 0.6111, 0.1908, 0.8002], ["O", 0.0952, 0.1311, 0.5704], ["O", 0.354, 0.3294, 0.5592], ["O", 0.5395, 0.2588, 0.3263], ["O", 0.3885, 0.6221, 0.2896], ["O", 0.8896, 0.5256, 0.751], ["O", 0.1897, 0.877, 0.2519], ["O", 0.7424, 0.3869, 0.6732], ["O", 0.5391, 0.2986, 0.5049], ["Si", 0.7338, 0.4417, 0.728], ["O", 0.6169, 0.1542, 0.6207], ["O", 0.1269, 0.3601, 0.7082], ["O", 0.6392, 0.7361, 0.8083], ["O", 0.4117, 0.7446, 0.8405], ["O", 0.8623, 0.0832, 0.2937], ["Mg", 0.2032, 0.4704, 0.7642], ["O", 0.7906, 0.8677, 0.3581], ["O", 0.3267, 0.2414, 0.7999], ["O", 0.9264, 0.6977, 0.4149], ["O", 0.8659, 0.4986, 0.4821], ["O", 0.6809, 0.0586, 0.4935], ["O", 0.6841, 0.571, 0.2561], ["O", 0.952, 0.9159, 0.2736], ["O", 0.3959, 0.5297, 0.7829], ["O", 0.6186, 0.7014, 0.9076], ["Si", 0.3555, 0.9174, 0.2557], ["Mg", 0.2153, 0.7342, 0.3531], ["Si", 0.6536, 0.8103, 0.3962], ["O", 0.2788, 0.6212, 0.3816], ["O", 0.6802, 0.2874, 0.8549], ["O", 0.9223, 0.3011, 0.5045], ["O", 0.2457, 0.1047, 0.2976], ["O", 0.6339, 0.0344, 0.7089], ["Si", 0.9527, 0.8028, 0.6262], ["O", 0.5274, 0.8659, 0.6456], ["Si", 0.0511, 0.8497, 0.3987], ["Si", 0.8131, 0.5365, 0.4304], ["O", 0.9522, 0.1603, 0.3843], ["O", 0.8906, 0.2273, 0.8817], ["O", 0.5884, 0.5555, 0.5285], ["O", 0.1093, 0.1193, 0.7353], ["Si", 0.542, 0.0217, 0.6578], ["O", 0.4449, 0.0856, 0.251], ["O", 0.6489, 0.8433, 0.2745], ["Si", 0.5894, 0.8666, 0.7025], ["O", 0.4332, 0.3254, 0.2477], ["Si", 0.1131, 0.2189, 0.6891], ["O", 0.4237, 0.8345, 0.2241], ["O", 0.1055, 0.9008, 0.653], ["Si", 0.2585, 0.9468, 0.6289], ["O", 0.4148, 0.8833, 0.4691], ["Si", 0.7056, 0.3183, 0.3385], ["O", 0.0651, 0.6196, 0.3109], ["O", 0.4111, 0.269, 0.4166], ["O", 0.2394, 0.8096, 0.5977], ["Si", 0.4575, 0.1946, 0.4582], ["O", 0.8876, 0.7988, 0.7607], ["O", 0.9692, 0.1249, 0.6561], ["O", 0.2446, 0.2438, 0.6519], ["Si", 0.582, 0.5898, 0.469], ["O", 0.4743, 0.7846, 0.7471], ["O", 0.5383, 0.6757, 0.3668], ["O", 0.9261, 0.076, 0.4771], ["O", 0.333, 0.4157, 0.36], ["O", 0.3976, 0.8628, 0.3094], ["Si", 0.4758, 0.6938, 0.7979], ["O", 0.6586, 0.7556, 0.4534], ["Si", 0.9155, 0.4332, 0.5271], ["O", 0.472, 0.0467, 0.8006], ["Si", 0.6918, 0.3247, 0.617], ["O", 0.5508, 0.1355, 0.4312], ["Si", 0.4165, 0.1991, 0.2823], ["O", 0.3012, 0.0817, 0.5933], ["Si", 0.8903, 0.2, 0.3359], ["O", 0.5879, 0.3805, 0.5995], ["O", 0.6674, 0.5496, 0.7318], ["O", 0.0816, 0.2204, 0.8219], ["O", 0.0458, 0.9847, 0.418], ["O", 0.7756, 0.4218, 0.3868], ["O", 0.9976, 0.3529, 0.3143], ["O", 0.0004, 0.0696, 0.9088], ["O", 0.3832, 0.9904, 0.6697], ["O", 0.1712, 0.6293, 0.7719], ["O", 0.0796, 0.8579, 0.3394], ["O", 0.1506, 0.3467, 0.9113], ["O", 0.9633, 0.4565, 0.8327], ["O", 0.8143, 0.3793, 0.5759], ["Mg", 0.4884, 0.4139, 0.785], ["Si", 0.8123, 0.9194, 0.2988], ["O", 0.7676, 0.204, 0.7908], ["Si", 0.0176, 0.5845, 0.7919], ["O", 0.6177, 0.9358, 0.4038], ["Si", 0.3323, 0.3602, 0.4166], ["Si", 0.5187, 0.3934, 0.5477], ["Si", 0.2506, 0.1987, 0.5945], ["O", 0.0978, 0.9881, 0.8177], ["O", 0.7407, 0.1925, 0.3472], ["O", 0.0387, 0.7277, 0.8181], ["Si", 0.8338, 0.298, 0.8421], ["O", 0.3184, 0.0579, 0.4805], ["Si", 0.7722, 0.7186, 0.7177], ["Si", 0.2753, 0.8969, 0.4698], ["Si", 0.9733, 0.8298, 0.8128], ["Si", 0.031, 0.2124, 0.8805], ["O", 0.6666, 0.5303, 0.4385], ["O", 0.6111, 0.3145, 0.7622], ["Si", 0.1639, 0.1466, 0.793], ["Si", 0.4792, 0.7862, 0.2749], ["O", 0.0679, 0.5545, 0.5483], ["O", 0.1996, 0.8525, 0.4142], ["O", 0.9948, 0.4685, 0.2257], ["O", 0.4178, 0.496, 0.4533], ["Si", 0.0267, 0.121, 0.4286], ["O", 0.6401, 0.5209, 0.8432], ["Si", 0.9467, 0.0603, 0.6004], ["O", 0.1519, 0.7959, 0.5067], ["O", 0.7996, 0.4116, 0.2906], ["O", 0.8877, 0.893, 0.6034], ["O", 0.8614, 0.787, 0.8598], ["O", 0.8464, 0.7005, 0.6684], ["O", 0.8386, 0.0882, 0.5689], ["O", 0.694, 0.8045, 0.7034], ["Si", 0.11, 0.715, 0.5597], ["H", 0.741, 0.5294, 0.2657], ["H", 0.5191, 0.4177, 0.2504], ["H", 0.7182, 0.6109, 0.2233], ["H", 0.0895, 0.5303, 0.215], ["H", 0.5453, 0.7245, 0.9013], ["H", 0.6664, 0.4583, 0.86], ["H", 0.945, 0.9783, 0.8936], ["H", 0.2426, 0.357, 0.9125]]}, "structure_after_r2scan": {"lattice_angstrom": [[11.0, 0.0, 0.0], [-5.5, 9.526, 0.0], [0.0, 0.0, 26.561]], "sites_fractional": [["Mo", 0.157, 0.7237, 0.0683], ["S", 0.8239, 0.3894, 0.0093], ["S", 0.8222, 0.3891, 0.127], ["Mo", 0.3238, 0.0572, 0.0684], ["S", 0.9904, 0.7235, 0.0096], ["S", 0.9899, 0.7225, 0.1273], ["Mo", 0.1563, 0.2229, 0.0685], ["S", 0.8247, 0.8908, 0.0095], ["S", 0.823, 0.8891, 0.1273], ["Mo", 0.3241, 0.5566, 0.0678], ["S", 0.9894, 0.2235, 0.0103], ["S", 0.99, 0.2232, 0.1276], ["Mo", 0.4902, 0.8898, 0.0684], ["S", 0.1563, 0.5567, 0.0095], ["S", 0.159, 0.5577, 0.1265], ["Mo", 0.4904, 0.3894, 0.0682], ["S", 0.157, 0.0562, 0.0101], ["S", 0.1569, 0.0567, 0.1276], ["Mo", 0.6574, 0.7233, 0.0677], ["S", 0.3233, 0.3888, 0.0094], ["S", 0.3239, 0.3901, 0.1269], ["Mo", 0.8234, 0.0564, 0.0687], ["S", 0.4903, 0.7239, 0.0093], ["S", 0.4912, 0.7224, 0.1265], ["Mo", 0.6567, 0.2229, 0.0681], ["S", 0.3237, 0.8904, 0.0095], ["S", 0.3234, 0.891, 0.1268], ["Mo", 0.8238, 0.556, 0.0682], ["S", 0.4902, 0.2229, 0.0093], ["S", 0.4908, 0.2238, 0.1271], ["Mo", 0.9903, 0.8897, 0.0686], ["S", 0.6575, 0.5558, 0.0094], ["S", 0.6571, 0.5566, 0.1267], ["Mo", 0.9899, 0.3899, 0.0687], ["S", 0.657, 0.056, 0.0096], ["S", 0.6564, 0.0564, 0.1274], ["O", 0.1761, 0.2467, 0.4387], ["Mg", 0.3455, 0.8264, 0.7986], ["Si", 0.9724, 0.4591, 0.2857], ["O", 0.9701, 0.7032, 0.5816], ["Si", 0.5682, 0.9921, 0.4481], ["Si", 0.3712, 0.5698, 0.3506], ["Si", 0.8416, 0.1205, 0.5107], ["Si", 0.6895, 0.6733, 0.8569], ["Si", 0.1109, 0.9333, 0.2876], ["Si", 0.6085, 0.1743, 0.7998], ["O", 0.0944, 0.1185, 0.5701], ["O", 0.3534, 0.3161, 0.5585], ["O", 0.5388, 0.2472, 0.3261], ["O", 0.3868, 0.614, 0.2896], ["O", 0.8901, 0.5154, 0.751], ["O", 0.1878, 0.8677, 0.2512], ["O", 0.7406, 0.3733, 0.6738], ["O", 0.5396, 0.2877, 0.5043], ["Si", 0.7334, 0.4288, 0.7287], ["O", 0.6172, 0.1411, 0.6215], ["O", 0.1383, 0.353, 0.7094], ["O", 0.638, 0.7206, 0.8074], ["O", 0.4147, 0.7319, 0.841], ["O", 0.8618, 0.0728, 0.2944], ["Mg", 0.194, 0.436, 0.7724], ["O", 0.7885, 0.8562, 0.3584], ["O", 0.3255, 0.2206, 0.7989], ["O", 0.9267, 0.686, 0.4148], ["O", 0.8631, 0.4865, 0.4823], ["O", 0.6804, 0.0476, 0.4931], ["O", 0.683, 0.5648, 0.2575], ["O", 0.9507, 0.9056, 0.2744], ["O", 0.3938, 0.5113, 0.7855], ["O", 0.6212, 0.6935, 0.9074], ["Si", 0.3539, 0.9093, 0.2545], ["Mg", 0.2128, 0.7248, 0.3515], ["Si", 0.6511, 0.7988, 0.3962], ["O", 0.278, 0.6141, 0.3813], ["O", 0.667, 0.2593, 0.8566], ["O", 0.9214, 0.2896, 0.5046], ["O", 0.2447, 0.0928, 0.2987], ["O", 0.6306, 0.0169, 0.7096], ["Si", 0.9519, 0.7921, 0.6265], ["O", 0.5233, 0.8514, 0.6453], ["Si", 0.0504, 0.8384, 0.3984], ["Si", 0.8118, 0.5252, 0.4304], ["O", 0.9492, 0.1479, 0.3853], ["O", 0.8988, 0.2241, 0.8788], ["O", 0.5883, 0.5438, 0.5286], ["O", 0.1068, 0.1062, 0.7344], ["Si", 0.5406, 0.0077, 0.6583], ["O", 0.4427, 0.0775, 0.2497], ["O", 0.6463, 0.8347, 0.2751], ["Si", 0.583, 0.8482, 0.7023], ["O", 0.4294, 0.3172, 0.2496], ["Si", 0.1163, 0.2105, 0.6886], ["O", 0.4216, 0.8257, 0.2235], ["O", 0.105, 0.889, 0.6532], ["Si", 0.2576, 0.9342, 0.6288], ["O", 0.4141, 0.8732, 0.4693], ["Si", 0.7051, 0.3075, 0.3382], ["O", 0.0671, 0.6094, 0.3076], ["O", 0.4106, 0.2592, 0.4162], ["O", 0.2377, 0.7967, 0.5978], ["Si", 0.4564, 0.1841, 0.4577], ["O", 0.886, 0.7897, 0.7593], ["O", 0.9718, 0.121, 0.6555], ["O", 0.2454, 0.2301, 0.6512], ["Si", 0.581, 0.5792, 0.4693], ["O", 0.468, 0.7634, 0.7465], ["O", 0.5362, 0.6638, 0.367], ["O", 0.9258, 0.0639, 0.4776], ["O", 0.3301, 0.4062, 0.3601], ["O", 0.3961, 0.8557, 0.3087], ["Si", 0.4732, 0.6764, 0.7979], ["O", 0.6556, 0.7451, 0.4537], ["Si", 0.9139, 0.4215, 0.5271], ["O", 0.4718, 0.028, 0.798], ["Si", 0.6908, 0.3116, 0.6174], ["O", 0.5494, 0.1244, 0.4307], ["Si", 0.4149, 0.1891, 0.2826], ["O", 0.3003, 0.068, 0.5925], ["Si", 0.8891, 0.1892, 0.3366], ["O", 0.5863, 0.3664, 0.5995], ["O", 0.667, 0.5365, 0.7323], ["O", 0.0966, 0.2351, 0.8178], ["O", 0.0446, 0.9732, 0.4174], ["O", 0.7734, 0.4101, 0.3869], ["O", 0.9974, 0.3432, 0.3166], ["O", 0.0486, 0.1078, 0.909], ["O", 0.382, 0.9782, 0.6696], ["O", 0.1642, 0.598, 0.778], ["O", 0.0792, 0.8448, 0.3391], ["O", 0.165, 0.384, 0.9016], ["O", 0.9409, 0.4559, 0.8383], ["O", 0.8131, 0.3669, 0.5762], ["Mg", 0.4862, 0.3971, 0.7866], ["Si", 0.8101, 0.9085, 0.299], ["O", 0.7709, 0.2014, 0.7901], ["Si", 0.0141, 0.5731, 0.7937], ["O", 0.6158, 0.9249, 0.4034], ["Si", 0.3311, 0.3501, 0.4165], ["Si", 0.5186, 0.3813, 0.5475], ["Si", 0.2501, 0.1853, 0.5938], ["O", 0.0806, 0.983, 0.8196], ["O", 0.7392, 0.1812, 0.3475], ["O", 0.0517, 0.7309, 0.8123], ["Si", 0.8273, 0.2894, 0.8434], ["O", 0.3173, 0.0477, 0.4801], ["Si", 0.7695, 0.7047, 0.7171], ["Si", 0.2745, 0.8866, 0.4696], ["Si", 0.9704, 0.82, 0.8116], ["Si", 0.0519, 0.2347, 0.8776], ["O", 0.6664, 0.5216, 0.4383], ["O", 0.6101, 0.3019, 0.7631], ["Si", 0.1622, 0.1376, 0.7919], ["Si", 0.4767, 0.7781, 0.2746], ["O", 0.0659, 0.5435, 0.5482], ["O", 0.1993, 0.8423, 0.414], ["O", 0.9904, 0.4429, 0.2255], ["O", 0.4167, 0.4844, 0.4537], ["Si", 0.0257, 0.1093, 0.4288], ["O", 0.633, 0.504, 0.8448], ["Si", 0.9468, 0.0512, 0.6006], ["O", 0.1515, 0.786, 0.5066], ["O", 0.7999, 0.4007, 0.2906], ["O", 0.8867, 0.8839, 0.6052], ["O", 0.859, 0.7634, 0.8585], ["O", 0.8449, 0.6868, 0.6679], ["O", 0.8375, 0.0771, 0.5689], ["O", 0.6894, 0.7884, 0.7025], ["Si", 0.1084, 0.704, 0.5595], ["H", 0.7407, 0.5237, 0.2666], ["H", 0.5153, 0.409, 0.2527], ["H", 0.7076, 0.5945, 0.223], ["H", 0.0848, 0.496, 0.2129], ["H", 0.5467, 0.7152, 0.9019], ["H", 0.6575, 0.4442, 0.8642], ["H", 0.9951, 0.0124, 0.8974], ["H", 0.243, 0.3913, 0.9205]]}, "definitions": "The barrier for holes is the channel's valence edge less the insulator's, and that for electrons is the insulator's conduction edge less the channel's. By our own rule, the glass's valence edge passes over one filled level for every 20 anions, which in oxides usually puts it 0.2 to 0.7 eV under the highest, and with nitrogen can put it further. Its conduction edge passes over up to as many empty levels that are spread over fewer than ten atoms.", "run_times": ["r²SCAN and HSE06 on the channel in our DFT code, 2 runs (3 to 12 atoms): 8 to 30 s each on 16 vCPUs (AMD EPYC, Intel Xeon).", "melt, quench and vibrations of the glass with PET-MAD, 6 runs (116 atoms): 1,085 to 1,237 s each on 4 vCPUs (Intel Xeon).", "r²SCAN relaxation of the glass in our DFT code, 6 runs (116 atoms): 180 to 485 s each on 16 vCPUs (AMD EPYC, Intel Xeon).", "levels of the glass in our DFT code, once with HSE06 and twice with dielectric-dependent PBE0, 6 runs (116 atoms): 208 to 313 s each on 16 vCPUs (AMD EPYC).", "melt and quench of the film with PET-MAD, 16 runs (140 atoms): 2,086 to 3,187 s each on 4 vCPUs (AMD EPYC).", "relaxation of the sheet on the film with PET-MAD and D3, 16 runs (176 atoms): 376 to 740 s each on 4 vCPUs (AMD EPYC).", "r²SCAN+rVV10 relaxation of the stack in our DFT code, 16 runs (176 atoms): 54 to 127 s each on 16 vCPUs (AMD EPYC, Intel Xeon)."]}